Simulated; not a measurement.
{"formula": "Rb2FeGaSe4", "space_group": "Fddd", "property": "relaxed structure and formation energy", "method": {"name": "r²SCAN+rVV10", "program": "dft"}, "notes": ["A learned potential took the relaxation's first steps, and DFT finished it. No distortion of lower symmetry was looked for, except any that an order of spins or orbitals brings, so the crystal may be unstable against one.", "The hull is built from a list of measured and predicted phases of these elements, in the same method. Most of those were relaxed by a learned potential and then loosely by DFT, which in a few left the potential's cell as it was.", "In our tests the cohesive energies of 22 transition metals missed by 0.4 eV per atom on average, and a compound carries its elements' errors in proportion.", "Our list of phases has no other structure of this formula, so none was compared.", "Its gap is called direct or indirect in the zone of the magnetic cell, which is twice as large as the crystal's primitive cell and folds its bands.", "Without a U, the gap in r²SCAN+rVV10 of a compound with moments on an open d shell can be several times too narrow.", "r²SCAN+rVV10 can choose the wrong magnetic order, or give one to a crystal that really has none."], "caution": "Some of these results are doubtful; see the notes after them.", "structure": {"origin_choice": 2, "cell": {"a": 5.93, "b": 13.592, "c": 24.113}, "sites": [["Rb", "16g", 0.125, 0.125, 0.3052], ["Fe", "8a", 0.125, 0.125, 0.125], ["Ga", "8b", 0.125, 0.125, 0.625], ["Se", "32h", 0.1238, 0.2761, 0.4303]], "relaxed_in": "r²SCAN+rVV10", "before_relaxation": {"source": "a calculated one from the Alexandria database", "space_group": "Fddd", "origin_choice": 2, "cell": {"a": 5.958, "b": 14.234, "c": 24.878}, "sites": [["Rb", "16g", 0.125, 0.125, 0.3054], ["Fe", "8a", 0.125, 0.125, 0.125], ["Ga", "8b", 0.125, 0.125, 0.625], ["Se", "32h", 0.1228, 0.2782, 0.4289]]}}, "values": {"formation_energy_eV_per_atom": -0.972, "energy_above_hull_meV_per_atom": 68, "cohesive_energy_eV_per_atom": 3.53, "band_gap_eV": 1.31, "gap_is_direct": false, "least_direct_gap_eV": 1.34, "density_g_per_cm3": 4.19, "volume_Å3_per_atom": 30.37, "magnetic_order": "antiferromagnetic", "kind_of_order_is_decided_in_this_method": true, "net_moment_μB_per_formula_unit": 0.0, "dimensions_of_bonding": 3, "is_polar": false, "nearest_neighbours_Å": {"Fe–Se": 2.4, "Ga–Se": 2.41, "Rb–Se": 3.61}, "neighbours": {"Rb": "8 Se at 3.61 to 3.65 Å", "Fe": "4 Se at 2.40 Å [FeSe₄ tetrahedron, angles 104 to 113°]", "Ga": "4 Se at 2.41 Å [GaSe₄ tetrahedron, angles 104 to 113°]", "Se": "1 Fe at 2.40 Å, 1 Ga at 2.41 Å (Fe–Se–Ga 76°) and 4 Rb at 3.61 to 3.65 Å"}, "shortest_distances_of_other_pairs_Å": {"Fe–Ga": 2.96}, "lowest_mixture_of_other_formulas": [{"formula": "RbFeSe2", "space_group": "C2/c", "share_of_atoms": 0.5, "formation_energy_eV_per_atom": -0.933, "structure_is_from": "the Materials Project"}, {"formula": "RbGaSe2", "space_group": "C2/c", "share_of_atoms": 0.5, "formation_energy_eV_per_atom": -1.147, "structure_is_from": "Alexandria"}], "energy_above_that_mixture_meV_per_atom": 68}, "notes_on_the_results": {"notes": ["Through its 4 Se, Fe shares edges with 2 Ga. Through its 4 Se, Ga shares edges with 2 Fe. That count leaves out Rb.", "The formation energy is relative to bcc Rb, ferromagnetic bcc Fe, α-Ga and trigonal Se.", "A non-collinear magnetic order, of which none was calculated, is likely to be lower.", "In its magnetic order, a distortion shifts atoms by up to 0.02 Å, which is averaged out in the structure that is given."], "on_the_method": {"known_error": "On compounds with a large volume per atom in our tests, it missed measured formation enthalpies by 0.06 eV per atom and volumes by 1.7% on average. Its competing phases and elements may have used any of our builds. Put on one zero, their energies agreed within 0.13 meV per atom in nine of ten, but about one magnetic run in fifty ended in another state."}}, "run_times": {"relaxation_and_ground_state": ["The learned potential PET-OMat, first guess at the structure, which DFT may not use (16 atoms): 12 s on 4 vCPUs (AMD EPYC).", "r²SCAN+rVV10 single point, 2 runs (16 atoms): 9 s (48 k-points, light settings) and 14 s (20 k-points, spin-polarised) on 4 vCPUs (AMD EPYC).", "r²SCAN+rVV10 single point, 10 runs (spin-polarised): from 8 s (16 atoms, 48 k-points, light settings) to 22 s (32 atoms, 48 k-points) on 16 vCPUs (AMD EPYC), summing to 2.2 min.", "r²SCAN+rVV10 relaxation, 2 runs (spin-polarised, 5 steps): 16 s (32 atoms, 12 k-points) and 20 s (16 atoms, 40 k-points) on 16 vCPUs (AMD EPYC).", "r²SCAN+rVV10 single point with band energies, 3 runs (32 atoms, 48 k-points, spin-polarised): from 44 s (bands at 15 k-points) to 98 s (bands at 84 k-points) on 16 vCPUs (AMD EPYC), summing to 3.2 min.", "Together these used 99 vCPU-minutes."]}}